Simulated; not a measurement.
{"formula": "Sn2O(CO3)", "space_group": "P2_12_12_1", "property": "electric field gradients and quadrupole couplings", "method": {"name": "r²SCAN", "program": "dft", "known_error": "In our tests on 74 crystals, 83 quadrupole couplings of various elements lay typically 10% from the measured ones, and within 25% four times in five, though small ones can be far off."}, "notes": ["The gradients are for atoms at rest. Vzz is the tensor's principal value of largest size. A coupling is the size of eQVzz/h, for the isotope's tabulated quadrupole moment Q (Stone, IAEA, INDC(NDS)-0833, 2021). A site's number counts its element's sites in the structure's order.", "Spin–orbit coupling is left out, which can move the gradients at and beside Sn. In our tests it moved some heavy elements' by next to nothing, and Bi's in Bi₂Se₃ by over half.", "The remaining notes are on the crystal's structure and ground state.", "The gap in r²SCAN is typically 20 to 30% too narrow, by our tests."], "caution": "Some of these results are doubtful; see the notes after them.", "values": {"sites": {"Sn1": {"Vzz_1e21_V_per_m2": -26.4, "asymmetry": 0.72}, "Sn2": {"Vzz_1e21_V_per_m2": -31.2, "asymmetry": 0.11}, "C": {"Vzz_1e21_V_per_m2": 2.76, "asymmetry": 0.04}, "O1": {"Vzz_1e21_V_per_m2": -11.7, "asymmetry": 1.0, "isotope": "17O", "quadrupole_coupling_size_MHz": 7.21, "highest_NQR_line_MHz": 1.91}, "O2": {"Vzz_1e21_V_per_m2": 10.8, "asymmetry": 0.54, "Vzz_axis": "towards a neighbouring C", "isotope": "17O", "quadrupole_coupling_size_MHz": 6.67, "highest_NQR_line_MHz": 1.9}, "O3": {"Vzz_1e21_V_per_m2": -7.07, "asymmetry": 0.06, "Vzz_axis": "at 77° to its shortest bond (to Sn)", "isotope": "17O", "quadrupole_coupling_size_MHz": 4.38, "highest_NQR_line_MHz": 1.31}, "O4": {"Vzz_1e21_V_per_m2": 10.9, "asymmetry": 0.69, "Vzz_axis": "towards a neighbouring C", "isotope": "17O", "quadrupole_coupling_size_MHz": 6.77, "highest_NQR_line_MHz": 1.89}}}, "structure": {"cell": {"a": 5.262, "b": 9.082, "c": 9.61}, "sites": [["Sn", "4a", 0.1719, 0.0988, 0.5003], ["Sn", "4a", 0.1907, 0.6794, 0.7091], ["C", "4a", 0.2611, 0.3567, 0.7382], ["O", "4a", 0.0193, 0.5885, 0.2129], ["O", "4a", 0.0666, 0.4412, 0.752], ["O", "4a", 0.1811, 0.697, 0.9279], ["O", "4a", 0.2327, 0.2162, 0.7499]], "relaxed_in": "r²SCAN", "starting_structure": "a guess, made by putting other elements into another crystal's structure, and relaxing or resizing it with learned potentials"}, "ground_state": {"method": "r²SCAN", "program": "dft", "energy_above_hull_meV_per_atom": 220, "magnetic_order": "none"}, "notes_on_the_results": {"notes": ["By Löwdin's projections, O1's p orbital along the axis of Vzz holds 1.80 electrons, and the two across it 1.52 each on average; O2's p orbital along the axis of Vzz holds 1.43 electrons, and the two across it 1.70 each on average; O4's p orbital along the axis of Vzz holds 1.42 electrons, and the two across it 1.70 each on average. These counts move charge from anions to cations, so they compare only between sites with like neighbours, and to about 0.03 electron. In our tests such counts followed large changes of a gradient, but not always those of about 10%.", "Where the asymmetry is near 1, Vzz's sign and axis say little."]}, "run_times": {"this_property": ["r²SCAN single point with electric field gradients (28 atoms, 90 k-points): 15 s on 16 vCPUs (AMD EPYC).", "r²SCAN single point (28 atoms, 90 k-points): 26 s on 16 vCPUs (AMD EPYC).", "Together these used 11 vCPU-minutes."]}}